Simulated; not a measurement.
{"formula": "Ca7Sb3N2", "space_group": "Cmmm", "property": "Mössbauer parameters", "of": {"nucleus": "121Sb"}, "method": {"name": "r²SCAN", "program": "dft", "known_error": "In our tests its isomer shifts missed 16 measured ones by 0.5 mm/s on average, and its quadrupole couplings missed 83 measured ones of various elements, three of them Sb's, by 10% in the median."}, "notes": ["The parameters are for atoms at rest. Velocities are for the γ ray of 37.13 keV. The coupling is eQVzz, for the ground level's tabulated quadrupole moment Q of −543 mb (Stone, IAEA, INDC(NDS)-0833, 2021). A site's number counts its element's sites in the structure's order.", "The isomer shift is against InSb, from the density at the nucleus by a straight line that is fitted to the measured shifts of 16 sites. In our tests that line put InSb itself at +0.47 mm/s, and not at zero. How well it ranks similar crystals hasn't been tested.", "Spin–orbit coupling is left out, which can move the gradients at and beside Sb. In our tests it moved some heavy elements' by next to nothing, and Bi's in Bi₂Se₃ by over half."], "caution": "Some of these results are doubtful; see the notes after them.", "values": {"sites": {"Sb1": {"isomer_shift_mm_per_s": 1.69, "quadrupole_coupling_mm_per_s": -1.49, "Vzz_1e21_V_per_m2": 3.39, "asymmetry": 0.68, "Vzz_axis": "along b"}, "Sb2": {"isomer_shift_mm_per_s": 0.87, "quadrupole_coupling_mm_per_s": -6.29, "Vzz_1e21_V_per_m2": 14.3, "asymmetry": 0.31, "Vzz_axis": "along b"}}, "mean_isomer_shift_mm_per_s": 1.14}, "structure": {"cell": {"a": 4.867, "b": 25.056, "c": 4.759}, "sites": [["Ca", "2a", 0, 0, 0], ["Ca", "4i", 0, 0.1935, 0], ["Ca", "4i", 0, 0.4026, 0], ["Ca", "4j", 0, 0.0967, 0.5], ["Sb", "2c", 0.5, 0, 0.5], ["Sb", "4j", 0, 0.3124, 0.5], ["N", "4i", 0, 0.0976, 0]], "relaxed_in": "r²SCAN", "starting_structure": "a calculated one from the Alexandria database"}, "ground_state": {"method": "r²SCAN", "program": "dft", "energy_above_hull_meV_per_atom": 76, "magnetic_order": "none"}, "notes_on_the_results": {"notes": ["At Sb1, a coarser mesh of k-points changes the quadrupole coupling by 0.14 mm/s.", "By Löwdin's projections, Sb1's valence shell holds 1.55 s and 4.18 p electrons, of which the p orbital along the axis of Vzz holds 1.36 electrons, and the two across it 1.41 each on average; Sb2's valence shell holds 1.61 s and 4.05 p electrons, of which the p orbital along the axis of Vzz holds 1.25 electrons, and the two across it 1.40 each on average. These counts move charge from anions to cations, so they compare only between sites with like neighbours, and to about 0.03 electron. In our tests an imbalance of under 0.2 electron followed the gradient poorly. In a few test crystals an s electron was worth about −19 mm/s of shift, and a p electron +1.", "The remaining notes are on the crystal's structure and ground state.", "Another structure of this formula, one from Alexandria in space group I4/mmm, lies 47 meV per atom below the crystal."]}, "run_times": {"this_property": ["r²SCAN single point with electric field gradients (12 atoms, 630 k-points): 20 s on 16 vCPUs (Intel Xeon).", "r²SCAN single point with electric field gradients (12 atoms, 280 k-points): 46 s on 4 vCPUs (Intel Xeon).", "r²SCAN single point (12 atoms, 280 k-points): 51 s on 4 vCPUs (Intel Xeon).", "Together these used 12 vCPU-minutes."]}}